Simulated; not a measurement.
{"formula": "CsTlRe2O8", "space_group": "P-3m1", "property": "refractive index and optical absorption", "method": {"name": "r²SCAN+rVV10 by independent particles, moved to HSE06's gap, without excitons, local fields, phonons or spin–orbit coupling", "program": "dft", "known_error": "In our tests on 54 crystals with direct gaps over 1.2 eV, it missed the refractive index measured below the gap by 3% on average, while Abbe numbers were about a quarter too high, and absorption near the edge was often only half the measured."}, "notes": ["If p, d or f levels of Tl and Re form a band edge, spin–orbit coupling mixes them, which can brighten a weak or forbidden transition, though not one that parity forbids.", "The onsets share the error of HSE06's gap. In our tests on 35 oxides of early transition metals to which it gave over 4 eV, HSE06's gap was always wider than the measured one, mostly an edge of absorption, by 1.0 eV on average.", "The remaining notes are on the crystal's structure and ground state.", "The gap in r²SCAN+rVV10 is typically 20 to 30% too narrow, by our tests."], "caution": "Some of these results are doubtful; see the notes after them.", "structure": {"cell": {"a": 6.165, "c": 8.836}, "sites": [["Cs", "1a", 0, 0, 0], ["Tl", "1b", 0, 0, 0.5], ["Re", "2d", "1/3", "2/3", 0.2079], ["O", "2d", "1/3", "2/3", 0.0124], ["O", "6i", 0.1803, 0.8197, 0.2723]], "relaxed_in": "r²SCAN+rVV10", "starting_structure": "a calculated one from the Alexandria database"}, "values": {"refractive_index_at_long_wavelengths": 1.77, "electronic_permittivity": 3.13, "refractive_index_at_589_nm": 1.81, "refractive_index_at_589_nm_by_polarisation": {"across c": 1.82, "along c": 1.8}, "birefringence_at_long_wavelengths": 0.009, "birefringence_at_589_nm": 0.014, "abbe_number": 25, "onset_of_direct_absorption_at_1_per_μm_eV": 4.87, "onset_above_band_gap_eV": 0.09, "onset_of_direct_absorption_at_10_per_μm_eV": 4.88, "direct_absorption_at_589_nm_per_μm": 0, "efficiency_of_an_ideal_solar_cell_0.5_μm_thick_by_direct_absorption_percent": 0.0}, "ground_state": {"method": "r²SCAN+rVV10", "program": "dft", "energy_above_hull_meV_per_atom": 71, "magnetic_order": "none"}, "notes_on_the_results": {"notes": ["Every transition is moved up by 0.75 eV, which makes the least direct gap 4.87 eV, as in HSE06. The band gap in HSE06 is 4.78 eV, and without phonons nothing is absorbed between the two.", "The transition across r²SCAN+rVV10's least direct gap, at L, is weak: its Kane energy 2|p|²/m is 0.73 eV, as a mean over polarisations (0.95 across c and 0.31 along c). The first transition at that point whose mean Kane energy is 1 eV or more lies 1.23 eV higher. But absorption is strong just above that gap, so the transition across the least direct gap doesn't describe the edge.", "Up to 12 eV, the mean ε₂, smoothed by 0.1 eV, has 8 peaks, of which the lowest in energy and the most prominent are 2.1 at 5.0 eV, 7.0 at 6.1 eV, 4.4 at 8.2 eV and 3.6 at 9.5 eV.", "Spin–orbit coupling, which is left out, narrows the least direct gap by 0.16 eV, and may move the onsets by as much."]}, "run_times": {"this_property": ["HSE06 single point with band energies (12 atoms, 18 k-points, bands at 2 k-points): 12 s on 16 vCPUs (Intel Xeon).", "r²SCAN+rVV10 single point with independent-particle optics (12 atoms, 72 k-points, 114 bands, k·p interpolation between the k-points): 74 s on 4 vCPUs (Intel Xeon).", "r²SCAN+rVV10 single point with independent-particle optics (12 atoms, 72 k-points, 1 k-point for the optics, 38 empty bands): 37 s on 4 vCPUs (Intel Xeon).", "Together these used 11 vCPU-minutes."]}}